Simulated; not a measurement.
{"formula": "V6PdSb", "space_group": "Pm-3", "property": "magnetic ground state among collinear orders", "method": {"name": "r²SCAN", "program": "dft", "known_error": "On metals of V to Ni other than oxides and halides in our tests, it told rightly whether a magnet has a net moment or is an antiferromagnet in 82 of 96, made strong magnets' net moments 14% too large on average, and gave moments to 13 of 22 that have no magnetic order. Its competing phases and elements may have used any of our builds. Put on one zero, their energies agreed within 0.13 meV per atom in nine of ten, but about one magnetic run in fifty ended in another state."}, "notes": ["The moments are spins alone, and a site's is that within a sphere whose radius is about 0.4 of its atom's shortest bond.", "The values with spin–orbit coupling rest on a further run, with no atom moved and the spins started along c. All the others leave it out.", "Plain r²SCAN's moments in the antiferromagnetic metals that we tested were about right where the measured ones are large, but 1 to 2 μB too high where those are about 2 μB or less. Plain r²SCAN also gives moments, small or large, to many metals that have no magnetic order."], "caution": "Some of these results are doubtful; see the notes after them.", "structure": {"cell": {"a": 4.904}, "sites": [["V", "6f", 0.2444, 0, 0.5], ["Pd", "1a", 0, 0, 0], ["Sb", "1b", 0.5, 0.5, 0.5]], "relaxed_in": "r²SCAN", "starting_structure": "a calculated one, made by putting other elements into a structure from the Materials Project or the Crystallography Open Database and relaxing it with the learned potential PET-OMat"}, "values": {"magnetic_order": "antiferromagnetic", "kind_of_order_is_decided_in_this_method": true, "net_moment_μB_per_formula_unit": 0.0, "site_moments_μB": {"V": [1.13, -1.13]}, "with_spin_orbit": {"sizes_of_spin_moments_μB": {"V": 1.13}}, "without_it_on_the_same_k_points": {"sizes_of_spin_moments_μB": {"V": 1.13}}, "list_of_orders": [{"order": "spins opposed in 2/3 of the V–V pairs at 2.37 Å, 2/3 at 2.49 Å and 2/3 at 2.98 Å (0.4 to 1.0 μB on V)", "energy_meV_per_magnetic_atom": -3.7}, {"order": "the ground state's order (spins opposed in all of the V–V pairs at 2.37 Å, all at 2.49 Å and half at 2.98 Å)", "energy_meV_per_magnetic_atom": -1.8}, {"order": "parallel spins (0.4 μB on V and 0.2 μB on Pd)", "energy_meV_per_magnetic_atom": 0}, {"order": "spins opposed in none of the V–V pairs at 2.37 Å, all at 2.49 Å and half at 2.98 Å (0.7 μB on V)", "energy_meV_per_magnetic_atom": 3.9}]}, "ground_state": {"method": "r²SCAN", "program": "dft", "energy_above_hull_meV_per_atom": 62}, "notes_on_the_results": {"notes": ["By their coarse meshes of k-points, the list's energies can be several meV off.", "Spins are opposed in all of the V–V pairs at 2.40 Å and in all at 2.51 Å. The spins form alternating (111) layers, 1.4 Å apart.", "This is the lowest state found from 16 collinear starts. The list's distances and energies, per V, are from rougher runs with fewer k-points, on the structure relaxed from parallel spins. With the two compared states relaxed and with the full k-points, this state lies 15.4 meV per V below parallel spins. The order that is lowest in the list ends 9.4 meV per V above this one. The list leaves out further states, from +4.6 up.", "In its magnetic order, a distortion strains the crystal by up to 1.3% and shifts atoms by up to 0.04 Å, which is averaged out in the structure that is given."]}}